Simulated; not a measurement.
{"formula": "Sc4N3", "space_group": "R-3m", "property": "surface energy and work function", "of": {"face": "(0 1 -1 2)", "termination": "half a plane of Sc, with half a plane of N at 0.72 Å, half a plane of Sc at 1.39 Å and N at 2.08 Å beneath it as cut"}, "method": {"name": "r²SCAN on a slab", "program": "dft", "known_error": "In our r²SCAN tests, work functions were 0.2 eV too low on average and up to 0.7 (37 faces of 16 crystals), and five elements' mean surface energies within 21% of measurement; compounds' are untested."}, "notes": ["The surface stress is rough: in our test on one face of a metal, it went from 0.8 to 1.9 N/m with the mesh and the thickness.", "The cut isn't flat, but goes round some atoms.", "The cut breaks 52.6 Sc–Sc (3.11 to 3.51 Å) and 17.5 Sc–N (2.16 to 2.33 Å) bonds per nm², for the two new faces together.", "The slab is bare and stoichiometric. A learned potential (PET-OMat) chose its cut and starting positions, from which r²SCAN relaxed it. A reconstruction may have been missed, and no other thickness was tried."], "values": {"surface_energy_J_per_m2": 1.93, "work_function_eV": 2.9, "tensile_surface_stress_averaged_over_directions_N_per_m": -1.4, "outer_atoms_move_out_from_slab_middle_A": {"Sc": -0.78}}, "structure": {"cell": {"a": 3.207, "c": 31.526}, "sites": [["Sc", "6c", 0, 0, 0.1194], ["Sc", "6c", 0, 0, 0.3729], ["N", "3a", 0, 0, 0], ["N", "6c", 0, 0, 0.249]], "relaxed_in": "r²SCAN", "starting_structure": "a calculated one from the Alexandria database", "slab": {"atoms": 28, "thickness_A": 10.9, "surface_cell": {"a": 3.21, "b": 10.67, "gamma": 90.0}}}, "ground_state": {"method": "r²SCAN", "program": "dft", "energy_above_hull_meV_per_atom": 12, "magnetic_order": "none"}, "run_times": {"this_property": ["The learned potential PET-OMat, first guess at the structure, which DFT may not use (7 atoms): 8 s on 4 vCPUs (Intel Xeon).", "The learned potential PET-OMat, screening and relaxations of candidate slabs, 3 runs (at most 112 atoms): from 43 s (1 face) to 1.9 min (14 faces) on 16 vCPUs (AMD EPYC), summing to 3.6 min.", "r²SCAN relaxation in a fixed cell (7 atoms, 144 k-points, cell with vacuum, 5 steps): 6 s on 4 vCPUs (AMD EPYC 9R45).", "r²SCAN single point, 2 runs (7 atoms): 8 s (289 k-points, cell with vacuum) and 27 s (2,023 k-points) on 4 vCPUs (Intel Xeon 6975P-C).", "r²SCAN relaxation in a fixed cell, 2 runs (28 atoms, 48 k-points, cell with vacuum): 47 s (7 steps) and 2.0 min (6 steps) on 16 vCPUs.", "r²SCAN single point, 2 runs (28 atoms, 102 k-points, cell with vacuum): 45 to 56 s each on 16 vCPUs (AMD EPYC).", "r²SCAN single point, 2 runs (7 atoms, 2,448 k-points): 91 s each on 4 vCPUs (AMD EPYC).", "Together these used 2.4 vCPU-hours.", "These runs were for 3 cuts of its faces together."]}}